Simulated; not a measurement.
{"formula": "Ba5CaTe6", "space_group": "C2/m", "property": "orbital make-up of the electronic states", "method": {"name": "r²SCAN+rVV10, with Löwdin's projections of the states", "program": "our DFT code", "known_error": "In our tests on 61 crystals, our DFT code and VASP agreed within 0.05 eV on a centre and 1 point on a share nine times in ten, but another choice of orbitals often changes a share by 10 to 60% of itself, and typically moves a centre by 0.1 eV, or by 0.3 for an early metal's d and 0.7 for a metal's p."}, "notes": ["Our DFT code projects the states on free atoms' orbitals, made orthogonal by Löwdin's method, and our own script averages over energy, so counts and shares are approximate.", "A shell's centre is the mean energy of the middle 80% of its filled states, over all its element's atoms, and its marks are the means around their 10% and 90% points. Its count includes its share of the bonds, so a formally empty shell has one too.", "Energies are from the valence-band top, and states are counted down to −17 eV. A shell may have gaps between its marks, so its centre is a mean and needn't be a level. Weight in a distant band can pull a mark far out, and the centre too.", "The shares of the highest filled and the lowest empty state are means over any states that are degenerate with them. Those within 0.3 eV can differ, since a flatter band nearby can outweigh that state.", "The rest of the states lies in shells that aren't named, such as most elements' outer s, or in no orbital, as between the atoms. Most metals' empty p shells aren't projected on, so their neighbours' counts and shares take in part of that weight.", "The empty d shells of Ba and Ca are projected on for the shares, and not for the counts.", "The d shells of Ba and Ca are wide enough to take in part of the neighbours' states, so their weight in the filled states can be too high.", "These states are calculated without spin–orbit coupling, which would split Ba 5p and Te 5p.", "The remaining notes are on the crystal's structure and ground state.", "The gap in r²SCAN+rVV10 is typically 20 to 30% too narrow, by our tests.", "With spin–orbit coupling a gap in r²SCAN+rVV10 is usually too narrow, so it needn't be nearer the real one than the gap without."], "structure": {"cell": {"a": 8.469, "b": 14.666, "c": 8.464, "beta": 109.54}, "sites": [["Ba", "2a", 0, 0, 0], ["Ba", "4g", 0, 0.3306, 0], ["Ba", "4h", 0, 0.1658, 0.5], ["Ca", "2d", 0, 0.5, 0.5], ["Te", "4i", 0.2625, 0, 0.7427], ["Te", "8j", 0.2396, 0.3404, 0.7407]], "relaxed_in": "r²SCAN+rVV10", "starting_structure": "a calculated one from the Alexandria database"}, "values": {"filled_shells": {"Ba 5p": {"electrons_per_atom": 6.0, "centre_eV": -12.57, "lower_mark_eV": -12.8, "upper_mark_eV": -12.1}, "Te 5s": {"electrons_per_atom": 1.9, "centre_eV": -9.39, "lower_mark_eV": -10.3, "upper_mark_eV": -9.2}, "Te 5p": {"electrons_per_atom": 5.4, "centre_eV": -1.06, "lower_mark_eV": -1.9, "upper_mark_eV": -0.5}}, "shares_within_0.3_eV_of_the_valence_band_top_percent": {"Te 5p": 91, "Ba 5d": 6, "Ca 3d": 1, "the rest": 2}, "shares_within_0.3_eV_of_the_conduction_band_bottom_percent": {"Ba 5d": 85, "Ca 3d": 9, "Te 5p": 3, "the rest": 3}, "shares_of_the_highest_filled_state_percent": {"Te 5p": 97, "the rest": 2}, "shares_of_the_lowest_empty_state_percent": {"Ba 5d": 88, "Ca 3d": 9, "the rest": 3}}, "ground_state": {"method": "r²SCAN+rVV10", "program": "our DFT code", "energy_above_hull_meV_per_atom": 24, "magnetic_order": "none"}, "notes_on_the_results": {"notes": ["The highest energy at which Ba 5p holds most of the states is −12.38 eV, and the next band begins 2.50 eV above that."]}, "run_times": {"this_property": ["Our DFT code, r²SCAN+rVV10 single point with density of states, 2 runs (12 atoms, 4×4×4 k-mesh, 448-point k-mesh for the density of states): 56 s each on 16 vCPUs (AMD EPYC).", "Of these, the runs added for the analysis of the shells (methods run: r²SCAN+rVV10) used 15 vCPU-minutes.", "Of these, the runs added for the analysis of the band edges (methods run: r²SCAN+rVV10) used 15 vCPU-minutes.", "A calculation may also rest on runs that weren't added for it."]}}